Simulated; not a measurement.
{"formula": "Cs2ZnCrS4", "space_group": "Fddd", "property": "relaxed structure and formation energy", "method": {"name": "r²SCAN+rVV10", "program": "dft"}, "notes": ["A learned potential took the relaxation's first steps, and DFT finished it. No distortion of lower symmetry was looked for, except any that an order of spins or orbitals brings, so the crystal may be unstable against one.", "The hull is built from a list of measured and predicted phases of these elements, in the same method. Most of those were relaxed by a learned potential and then loosely by DFT, which in a few left the potential's cell as it was.", "In our tests the cohesive energies of 22 transition metals missed by 0.4 eV per atom on average, and a compound carries its elements' errors in proportion.", "Our list of phases has no other structure of this formula, so none was compared.", "Its gap is called direct or indirect in the zone of the magnetic cell, which is twice as large as the crystal's primitive cell and folds its bands.", "Without a U, the gap in r²SCAN+rVV10 of a compound with moments on an open d shell can be several times too narrow.", "r²SCAN+rVV10 can choose the wrong magnetic order, or give one to a crystal that really has none."], "structure": {"origin_choice": 2, "cell": {"a": 5.703, "b": 13.587, "c": 24.264}, "sites": [["Cs", "16g", 0.125, 0.125, 0.3011], ["Zn", "8a", 0.125, 0.125, 0.125], ["Cr", "8b", 0.125, 0.125, 0.625], ["S", "32h", 0.1072, 0.2834, 0.8244]], "relaxed_in": "r²SCAN+rVV10", "before_relaxation": {"source": "a calculated one from the Alexandria database", "space_group": "Fddd", "origin_choice": 2, "cell": {"a": 5.755, "b": 14.146, "c": 24.95}, "sites": [["Cs", "16g", 0.125, 0.125, 0.3017], ["Zn", "8a", 0.125, 0.125, 0.125], ["Cr", "8b", 0.125, 0.125, 0.625], ["S", "32h", 0.1053, 0.286, 0.8256]]}}, "values": {"formation_energy_eV_per_atom": -1.153, "energy_above_hull_meV_per_atom": 38, "cohesive_energy_eV_per_atom": 3.56, "band_gap_eV": 1.32, "gap_is_direct": false, "least_direct_gap_eV": 1.35, "density_g_per_cm3": 3.61, "volume_Å3_per_atom": 29.38, "magnetic_order": "antiferromagnetic", "kind_of_order_is_decided_in_this_method": true, "net_moment_μB_per_formula_unit": 0.0, "dimensions_of_bonding": 3, "is_polar": false, "nearest_neighbours_Å": {"Cr–S": 2.19, "Zn–S": 2.32, "Cs–S": 3.54}, "neighbours": {"Cs": "8 S at 3.54 to 3.71 Å", "Zn": "4 S at 2.32 Å and 2 Cr at 2.85 Å [ZnS₄ tetrahedron, angles 98 to 116°]", "Cr": "4 S at 2.19 Å and 2 Zn at 2.85 Å [CrS₄ tetrahedron, angles 106 to 112°]", "S": "1 Cr at 2.19 Å, 1 Zn at 2.32 Å (Cr–S–Zn 78°) and 4 Cs at 3.54 to 3.71 Å"}, "lowest_mixture_of_other_formulas": [{"formula": "CsCr3S5", "space_group": "C2/m", "share_of_atoms": 0.375, "formation_energy_eV_per_atom": -1.2, "structure_is_by_analogy": true}, {"formula": "Cs2ZnS2", "space_group": "Ibam", "share_of_atoms": 0.234, "formation_energy_eV_per_atom": -1.29, "structure_is_by_analogy": true}, {"formula": "Cs2Zn3S4", "space_group": "Ibam", "share_of_atoms": 0.234, "formation_energy_eV_per_atom": -1.189, "structure_is_from": "the Materials Project"}, {"formula": "Cs2S3", "space_group": "Cmc2_1", "share_of_atoms": 0.156, "formation_energy_eV_per_atom": -1.021, "structure_is_from": "the Materials Project"}], "energy_above_that_mixture_meV_per_atom": 38}, "notes_on_the_results": {"notes": ["Through its 4 S, Zn shares edges with 2 Cr. Through its 4 S, Cr shares edges with 2 Zn. That count leaves out Cs.", "The formation energy is relative to bcc Cs, hcp Zn, antiferromagnetic bcc Cr and orthorhombic S₈."], "on_the_method": {"known_error": "On compounds with a large volume per atom in our tests, it missed measured formation enthalpies by 0.06 eV per atom and volumes by 1.7% on average. Its competing phases and elements may have used any of our builds. Put on one zero, their energies agreed within 0.13 meV per atom in nine of ten, but about one magnetic run in fifty ended in another state."}}, "run_times": {"relaxation_and_ground_state": ["The learned potential PET-OMat, first guess at the structure, which DFT may not use (16 atoms): 9 s on 4 vCPUs (AMD EPYC).", "r²SCAN+rVV10 single point, 5 runs (16 atoms): from 14 s (20 k-points, light settings) to 38 s (32 k-points, spin-polarised, light settings) on 4 vCPUs (Intel Xeon), summing to 1.9 min.", "r²SCAN+rVV10 single point, 7 runs (spin-polarised): from 13 s (32 atoms, 16 k-points, light settings) to 1.8 min (32 atoms, 60 k-points) on 16 vCPUs (Intel Xeon), summing to 4.2 min.", "r²SCAN+rVV10 relaxation (16 atoms, 20 k-points, spin-polarised, 6 steps): 27 s on 16 vCPUs (Intel Xeon).", "r²SCAN+rVV10 single point with band energies, 2 runs (32 atoms, 60 k-points, spin-polarised): 3.2 min (bands at 45 k-points) and 4.2 min (bands at 83 k-points) on 16 vCPUs (Intel Xeon).", "Together these used 3.4 vCPU-hours."]}}